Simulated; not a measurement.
{"formula": "Zr5Al2Te2", "space_group": "Cmce", "property": "optical response and colour of a metal", "method": {"name": "r²SCAN", "program": "dft", "known_error": "In our tests on 21 metals, its reflectance near 633 nm missed the measured one by 4 percentage points in the median, but by 19 to 28 in copper, TiN and AuAl₂, and in an earlier test by 38 in VN."}, "notes": ["The spectrum is that of independent particles, without local fields or spin–orbit coupling. The free electrons' damping isn't calculated, but taken as 0.1 eV. The transitions between bands are smeared by 0.1 eV, and their lifetimes, which would smooth peaks and dips, are left out.", "A reflectance is a flat surface's at normal incidence, and the colour is that of its mirror reflection in daylight. They and ε are means over polarisations. The film is free-standing and has that mean ε, and the sunlight is AM1.5G. The sphere is far smaller than the wavelength, and a value for a range is a mean over photon energy.", "The lowest plasmon is taken as the first energy at which ε₁ rises through zero with an ε₂ under 2, or under 5 if that zero is sharp. The strongest peak of energy loss can lie far higher. Over 8 eV ε₁ often grazes zero, so the plasmon can be many eV wide, and another zero could have counted. Its energy hasn't been tested against measurement."], "values": {"unscreened_plasma_energy_of_free_electrons_eV": 1.7, "least_unscreened_plasma_energy_over_polarisations_eV": 1.48, "polarisation_of_plasmon_and_onset": "along a", "lowest_plasmon_eV": 17.23, "interband_onset_eV": null, "reflectance_percent": {"450 nm": 42, "550 nm": 46, "633 nm": 49, "650 nm": 49}, "permittivity_at_633_nm": {"ε1": 1.7, "ε2": 16}, "interband_ε2": {"0.5 eV": 66, "0.75 eV": 44, "1 eV": 32, "1.25 eV": 25, "1.5 eV": 21, "2 eV": 16, "3 eV": 11, "5 eV": 8.9}, "colour_CIELAB": {"L*": 74, "a*": 0, "b*": 5, "C*": 5}, "sunlight_absorbed_by_an_opaque_piece_percent": 48, "daylight_through_a_10_nm_film_percent": 31, "width_of_hyperbolic_range_eV": 0.0, "absorption_of_a_small_sphere_in_water_um2_per_um3": {"400 to 700 nm": 17, "700 to 1350 nm": 6.1}, "mean_interband_ε2_from_800_to_2500_nm": 35}, "structure": {"cell": {"a": 14.483, "b": 7.417, "c": 7.351}, "sites": [["Zr", "4a", 0, 0, 0], ["Zr", "16g", 0.128, 0.1662, 0.3325], ["Al", "8f", 0, 0.1266, 0.6256], ["Te", "8d", 0.2049, 0, 0]], "relaxed_in": "r²SCAN", "starting_structure": "a guess, made by putting other elements into another crystal's structure, and relaxing or resizing it with learned potentials"}, "ground_state": {"method": "r²SCAN", "program": "dft", "energy_above_hull_meV_per_atom": 0, "magnetic_order": "none"}, "notes_on_the_results": {"notes": ["The free electrons' plasma energy is 1.70 eV (2.0 along a, 1.6 along b and 1.5 along c). The plasmon is given for light polarised along a, where the crystal conducts best. That polarisation's ε₁ first rises through zero at 1.32 eV, but with an ε₂ of 18 that is too damped to count as a plasmon. The lowest zero that is sharp, or has little loss, is the plasmon at 17.23 eV.", "For light polarised along a, the ε₂ of the transitions between bands is already over 1 at 0.3 eV, the lowest energy that is looked at, so no onset is given. A clear window, in which it stays under 1 just above the plasmon, is looked for only where the plasmon lies under 5 eV.", "At 633 nm, depending on the polarisation, it reflects 44% along a, 52% along b and 49% along c, a contrast of 8 points.", "The absorption of a small sphere of it in water has no strong, clear peak between 0.5 and 5 eV, but rises to 50 μm² per μm³ by 5 eV. The sphere's plasmon needs ε₁ near −3.5 and a small ε₂.", "From 0.3 eV, the lowest energy that is looked at, to 1.97 eV, ε₁ is negative for one polarisation and positive for another, and that is the widest of several such stretches. But to count as hyperbolic it has to be larger in size than ε₂ in both, and no such range is 0.05 eV wide. Within that stretch it comes nearest at 0.60 eV, where ε is −15 + 64i along a, 4.4 + 44i along b and 14 + 60i along c."]}, "run_times": {"this_property": ["r²SCAN single point with independent-particle optics (18 atoms, 144 k-points, 36-point k-mesh for the optics, 261 bands, k·p interpolation between the k-points): 45 s on 16 vCPUs (AMD EPYC)."]}}